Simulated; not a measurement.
{"molecule": "SnH3(vinyl)", "what": "The cross section and rate for the ionisation of trihydrido(vinyl)tin by electrons, with its polarisability, in the gas", "formula": "C2H6Sn", "ligands": {"vinyl": "vinyl"}, "about": "Each species is calculated as one molecule in vacuum, in its lowest form found. Molecules are chosen to fill series, and some have never been made.", "series": ["The ions of MH3(vinyl), in the gas", "The ions of SnH3X, in the gas", "The ions of SnHₙ(vinyl), in the gas", "The ions of SnH₄₋ₙ(vinyl)ₙ, in the gas"], "method": {"structure": "The lowest form found of the neutral, a singlet, from starts that the learned potential OrbMol-v2 proposed. It was relaxed in ωB97X-D3(BJ), in PySCF.", "cross_section": "The binary-encounter-Bethe (BEB) model of Kim and Rudd (Phys. Rev. A 50, 3954), a formula with no fitted constant, on the binding and kinetic energies of Hartree–Fock orbitals from PySCF 2.15.1. Those are in def2-TZVP. The level with the largest share (99%) of the orbital that ωB97X-D3(BJ)'s ion lacks is moved to ωB97M-V's vertical ionisation energy, as is any that lies above that, and the others keep Hartree–Fock's energies, which are often too deep. The rates depend strongly on those levels, so they're rougher than the peak. It's the total over all the ions that a collision gives, but leaves out excitation followed by autoionisation. Orbitals of like energies are listed together. Atoms beyond Ne have that basis uncontracted, and SBKJC core potentials, after Huo and Kim (Chem. Phys. Lett. 319, 576). Ionisation from those cores is left out.", "on_G₀W₀'s_levels": "The same sum, on ωB97X-D3(BJ)'s orbitals in that basis, with their binding energies from PySCF's G₀W₀ (density-fitted, by analytic continuation), and with no level moved. Each estimates a band of the photoelectron spectrum, without spin–orbit coupling, though beyond about 20 eV a real band often breaks up into satellites. Levels that DFT puts deeper than 40 eV only keep DFT's energies, and are marked so. A level's make-up is Löwdin's, in the free atoms' orbitals.", "dipole_and_polarisability": "ωB97M-V without its VV10 term, in PySCF, with all electrons in x2c-TZVPPall and diffuse functions. The polarisability is the electronic part alone, from the dipole in small static fields."}, "checks_against_measurements": ["On 13 measured peak cross sections of main-group molecules (etchants, CO2 and halides of Si, Ga, Ge and Sn), BEB on Hartree–Fock's levels is off by a mean of 1.54 Å² (20.6%), and it misses the limits that were set beforehand (20% in values, 50% in their differences, and 85% of those with the right sign). Its mean signed error is -9.8%, and its largest is 3.71 Å². Its differences between related molecules are 38% off, and 10 of the 11 that are clearly not zero have the right sign. On those 13, BEB on G₀W₀'s levels is off by 22.7%, and misses the limits too. On 7 more (alcohols, oxides of nitrogen and C2H2), which are too few to judge, the two are off by 12.5% and 20.6%, or 16.1% and 19.5% with a rough value for SiMe4.", "The rates, and the cross sections away from the peak, aren't checked.", "On 240 measured photoelectron bands up to 20 eV, of 50 small closed-shell molecules with no metal (matched in order), G₀W₀ is off by a mean of 0.24 eV (1.6%) and at most 1.0 eV, which passes the limit of 3% that was set beforehand. On 58 measured first bands of closed shells, many with heavy atoms, G₀W₀ is off by a mean of 0.15 eV (1.3%) and at most 0.5 eV, which passes the limit of 3% that was set beforehand. Radicals' aren't checked.", "On 16 measured polarisabilities (of hydrides, halides, three metallocenes and OsO4), ωB97M-V is off by a mean of 0.31 Å³ (3.6%), which passes the limit of 6% that was set beforehand, as do its trends. It had no case like this one, so this counts as unchecked."], "vertical_ionisation_energy_eV": {"ωB97M-V": 10.12, "PBE0-D3(BJ)": 9.93, "r²SCAN-D4": 9.81, "B2GP-PLYP-D3(BJ)": 10.16, "CCSD(T)": 10.31}, "Hartree–Fock_orbitals_[binding_eV,kinetic_eV,electrons]": [[10.3, 24.9, 2, "moved to the ionisation energy"], [11.4, 25.3, 2], [12.2, 12.8, 4], [15.2, 29.4, 2], [16.8, 26.7, 2], [18.4, 14.3, 2], [21.2, 31.3, 2], [28.1, 40.4, 2], [305.7, 435.9, 4]], "BEB_cross_section_Å²": {"12 eV": 0.35, "15 eV": 1.79, "20 eV": 4.17, "30 eV": 7.42, "50 eV": 9.62, "70 eV": 9.83, "100 eV": 9.26, "200 eV": 6.99, "500 eV": 3.95, "1000 eV": 2.36}, "its_peak": {"eV": 64, "Å²": 9.86}, "BEB_rate_coefficient_for_Maxwellian_electrons_m³_per_s": {"kT = 2 eV": {"value": 2.6e-16, "with_the_methods'_highest_and_lowest_ionisation_energies": [2.5e-16, 2.9e-16]}, "kT = 3 eV": {"value": 2.2e-15, "with_the_methods'_highest_and_lowest_ionisation_energies": [2.2e-15, 2.4e-15]}, "kT = 5 eV": {"value": 1.5e-14, "with_the_methods'_highest_and_lowest_ionisation_energies": [1.4e-14, 1.5e-14]}, "kT = 10 eV": {"value": 7.5e-14, "with_the_methods'_highest_and_lowest_ionisation_energies": [7.4e-14, 7.6e-14]}}, "on_G₀W₀'s_levels": {"G₀W₀_levels_[binding_eV,kinetic_eV,electrons,make-up]": [[10.4, 25.9, 2, "81% C 2p"], [10.9, 25.8, 2, "49% C 2p, 28% H 1s"], [11.8, 13.5, 4, "56% H 1s, 33% Sn 5p"], [14.2, 30.9, 2, "58% C 2p, 32% H 1s"], [15.6, 27.0, 2, "59% C 2p, 30% H 1s"], [17.1, 15.2, 2, "35% H 1s, 33% Sn 5s"], [19.2, 30.4, 2, "30% C 2s, 30% H 1s"], [24.3, 40.9, 2, "65% C 2s"], [279.7, 435.4, 4, "99% C 1s", "DFT's"]], "BEB_cross_section_Å²": {"12 eV": 0.412, "15 eV": 2.01, "20 eV": 4.65, "30 eV": 8.13, "50 eV": 10.4, "70 eV": 10.6, "100 eV": 9.9, "200 eV": 7.45, "500 eV": 4.19, "1000 eV": 2.5}, "its_peak": {"eV": 62, "Å²": 10.6}, "BEB_rate_coefficient_for_Maxwellian_electrons_m³_per_s": {"kT = 2 eV": 2.9e-16, "kT = 3 eV": 2.5e-15, "kT = 5 eV": 1.6e-14, "kT = 10 eV": 8.2e-14}, "agreement": "Its first level, at 10.36 eV, is 2% above ωB97M-V's vertical ionisation energy without its spin–orbit shift. Its peak is 8% above that on Hartree–Fock's levels, and its rate at kT = 3 eV is 12% above theirs."}, "in_ωB97M-V": {"dipole_moment_D": 0.58, "mean_polarisability_Å³": 9.99}, "atoms_in_ωB97X-D3(BJ)_Å": "Sn 0.000 0.000 0.000; H 0.096 1.422 0.933; H -1.221 -0.992 0.652; H -0.371 0.390 -1.615; C 2.523 -1.241 -1.143; C 1.858 -1.013 -0.016; H 2.144 -0.920 -2.111; H 3.479 -1.759 -1.155; H 2.287 -1.363 0.921", "run_times": ["ωB97X-D3(BJ) relaxations of a neutral species, with its vibrations, and its single points in four functionals and with spin–orbit coupling, and its ions at that structure, its Hartree–Fock orbitals and its dipole in small fields, in PySCF (9 atoms): 298 s on 4 vCPUs (AMD EPYC).", "ωB97X-D3(BJ) single points of a neutral and its cation, with the neutral's Hartree–Fock orbitals and G0W0 levels, in PySCF (9 atoms): 29 s on 4 vCPUs (Intel Xeon)."]}